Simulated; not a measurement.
{"formula": "Fe4Rh3", "space_group": "I4/mmm", "property": "optical response and colour of a metal", "method": {"name": "r²SCAN", "program": "dft", "known_error": "In our tests on 21 metals, its reflectance near 633 nm missed the measured one by 4 percentage points in the median, but by 19 to 28 in copper, TiN and AuAl₂, and in an earlier test by 38 in VN."}, "notes": ["The spectrum is that of independent particles, without local fields or spin–orbit coupling. The free electrons' damping isn't calculated, but taken as 0.1 eV. The transitions between bands are smeared by 0.1 eV, and their lifetimes, which would smooth peaks and dips, are left out.", "A reflectance is a flat surface's at normal incidence, and the colour is that of its mirror reflection in daylight. They and ε are means over polarisations. The film is free-standing and has that mean ε, and the sunlight is AM1.5G. The sphere is far smaller than the wavelength, and a value for a range is a mean over photon energy.", "These are the figures of the magnetic order that is given, and can change much with that order. The plasma energy and colour can be far off if the moments are false.", "The lowest plasmon is taken as the first energy at which ε₁ rises through zero with an ε₂ under 2, or under 5 if that zero is sharp. The strongest peak of energy loss can lie far higher. Over 8 eV ε₁ often grazes zero, so the plasmon can be many eV wide, and another zero could have counted. Its energy hasn't been tested against measurement.", "The remaining notes are on the crystal's structure and ground state.", "r²SCAN puts the magnetic metals Cr, Fe and Co too low in energy beside many of their compounds, so one that has been made can seem unstable, most of all where that element is among its competing phases.", "r²SCAN can give a metal moments that are too large, or that the real one lacks, and can choose the wrong order."], "caution": "The crystal's structure or ground state is in some doubt; see the notes after the results.", "values": {"unscreened_plasma_energy_of_free_electrons_eV": 5.41, "least_unscreened_plasma_energy_over_polarisations_eV": 4.75, "polarisation_of_plasmon_and_onset": "across c", "lowest_plasmon_eV": 21.17, "interband_onset_eV": null, "reflectance_percent": {"450 nm": 58, "550 nm": 59, "633 nm": 62, "650 nm": 63}, "permittivity_at_633_nm": {"ε1": -5.5, "ε2": 27}, "interband_ε2": {"0.5 eV": 43, "0.75 eV": 42, "1 eV": 40, "1.25 eV": 40, "1.5 eV": 34, "2 eV": 26, "3 eV": 19, "5 eV": 6.9}, "plasmonic_quality_−ε1/ε2_at_633_nm": 0.2, "colour_CIELAB": {"L*": 82, "a*": 1, "b*": 1, "C*": 2}, "sunlight_absorbed_by_an_opaque_piece_percent": 36, "daylight_through_a_10_nm_film_percent": 18, "width_of_hyperbolic_range_eV": 0.0, "absorption_of_a_small_sphere_in_water_um2_per_um3": {"400 to 700 nm": 12, "700 to 1350 nm": 3.9}, "mean_interband_ε2_from_800_to_2500_nm": 40}, "structure": {"cell": {"a": 2.913, "c": 21.582}, "sites": [["Fe", "4e", 0, 0, 0.1391], ["Fe", "4e", 0, 0, 0.4286], ["Rh", "2a", 0, 0, 0], ["Rh", "4e", 0, 0, 0.2928]], "relaxed_in": "r²SCAN", "starting_structure": "a calculated one from the Alexandria database"}, "ground_state": {"method": "r²SCAN", "program": "dft", "energy_above_hull_meV_per_atom": 82, "magnetic_order": "ferromagnetic"}, "notes_on_the_results": {"notes": ["The free electrons' plasma energy is 5.41 eV (5.7 across c and 4.7 along c). The plasmon is given for light polarised across c, where the crystal conducts best. That polarisation's ε₁ first rises through zero at 8.85 eV, but with an ε₂ of 2.2 that is too damped to count as a plasmon. With such a loss a zero counts only if its width is under a fifth of its energy, and this one's width is more than that energy. The lowest zero that is sharp, or has little loss, is the plasmon at 21.17 eV.", "For light polarised across c, the ε₂ of the transitions between bands is already over 1 at 0.3 eV, the lowest energy that is looked at, so no onset is given. A clear window, in which it stays under 1 just above the plasmon, is looked for only where the plasmon lies under 5 eV.", "At 633 nm, depending on the polarisation, it reflects 64% across c and 60% along c, a contrast of 4 points.", "The absorption of a small sphere of it in water has no strong, clear peak between 0.5 and 5 eV, but rises to 74 μm² per μm³ by 5 eV. The sphere's plasmon needs ε₁ near −3.5 and a small ε₂.", "From 0.94 eV to 1.87 eV, ε₁ is negative for one polarisation and positive for another, and that is the widest of several such stretches. But to count as hyperbolic it has to be larger in size than ε₂ in both, and no such range is 0.05 eV wide. Within that stretch it comes nearest at 1.64 eV, where ε is −8.3 + 34i across c and 4.9 + 30i along c.", "The remaining notes are on the crystal's structure and ground state.", "The ground state leaves out spin–orbit coupling, which is strong on Rh, and can change or remove the moments, and with them the order and any gap."]}, "run_times": {"this_property": ["r²SCAN single point with independent-particle optics (7 atoms, 1,152 k-points, 132 bands, k·p interpolation between the k-points, spin-polarised): 4.1 min on 4 vCPUs (AMD EPYC)."]}}